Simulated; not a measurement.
{"film": "amorphous In–Zn oxide (In:Zn = 1:2)", "defect": "none", "method": "Plane-wave PAW DFT in VASP 6.6.1, with the potentials In_d, Ga_d_GW, Zn, O and H, at 450 eV, in a periodic amorphous cell of about 72 metal atoms, made self-consistent at the one k-point (¼, ¼, ¼). Each run begins with a rough one in PBEsol, which in a charged cell gives a BRMIX warning, as it starts from neutral atoms. Every run is a single point at a structure that r²SCAN relaxed in our DFT code, in a cell that a learned potential had quenched. r²SCAN and LAK are meta-GGAs, and HSE06 is a screened hybrid. A quadrupole coupling, as NMR sees it, is C_Q = eQV_zz/h, where V_zz is the largest principal value in size of the electric field gradient at the nucleus, with the atoms at rest and no spin. η is that tensor's asymmetry, from 0 to 1, and near 1 the sign of C_Q means little. Q is 2.85783 for ²H, −25.58 for ¹⁷O, 772 for ¹¹⁵In, 107 for ⁷¹Ga and 122 for ⁶⁷Zn, in mb (Pyykkö, Mol. Phys. 116, 1328, 2018), the last good to 8%. The cores are frozen, so their polarisation is left out. Semicore r²SCAN frees the s and p shells under the metals' d shells, with their _sv_GW potentials at 520 eV. In, Ga and Zn count as bonded to O within 2.65, 2.35 and 2.5 Å, and to H within 2.45, 2.2 and 2.25, and H to O within 1.3.", "film's_making": "The film is modelled by 7 cubic, periodic and stoichiometric cells of 156 atoms, with no surface and no hydrogen of their own. A learned potential cooled each from a melt, at 10 K/ps from 1,900 to 700 K, at no pressure. 1 more of this film's cells was dropped for beginning to crystallise. r²SCAN relaxed the cells to zero pressure, though a cube keeps a shear stress of about 1 GPa, and aged them: it put a vacancy (neutral, and +2) or a proton at each O, or a hydride beside each metal atom, relaxed, undid that and relaxed again, and kept any form that was over 0.04 eV lower with no O–O or metal–metal bond. A wider search can still find lower ones. A sputtered or ALD film isn't made so, and its structure may differ.", "known_errors": "Against PySCF's r²SCAN with all electrons in 11 small molecules, the gradients at In, Ga and Zn were on average 10 to 12% too small with the usual potentials, and 2 to 4% with semicore ones, which free the next s and p shells. With either they were about 4% too small at O, and 3% too large at H. In four cells of amorphous InGaZnO₄, semicore potentials raised In's by 10%, Ga's by 9% and Zn's by 4%. No value here is corrected for that. In five defects' cells with the usual potentials, a cutoff of 600 eV or four k-points moved an element's in r²SCAN by under 1% on average. No larger cell was tried, and no second code has repeated a film.", "lab_check": "Against seven measured couplings of Zn, Ga and O in crystalline oxides and hydroxides, r²SCAN's median miss was 20%, which misses our bar of 15%, LAK's 20% and HSE06's 18%. r²SCAN's were 20 to 26% too small at three Ga, 43% at the one Zn, and up to 17% too large at three O. With semicore potentials, which we tried afterwards, its median miss was 18%. We found none at In or H, or in a film.", "series": "Quadrupole couplings: perfect cells of amorphous In–Zn oxide (In:Zn = 1:2)", "cell": {"name": "cell 7", "atoms": "In24 Zn48 O84", "side_Å": 12.44, "film's_density_g/cm³": 6.17}, "¹¹⁵In": {"columns": "the atom (and its neighbours), its shortest and longest bonds in Å, C_Q in MHz in r²SCAN, LAK, HSE06 and semicore r²SCAN, and η in r²SCAN", "rows": ["0 (6 O) 2.09 2.53 362 360 380 394 0.67", "1 (6 O) 2.08 2.33 274 272 287 289 0.49", "2 (5 O) 2.09 2.26 -94 -95 -100 -105 0.29", "3 (5 O) 2.11 2.19 167 164 177 190 0.67", "4 (6 O) 2.06 2.42 -211 -210 -222 -224 0.89", "5 (5 O) 2.09 2.22 161 159 170 182 0.27", "6 (6 O) 2.12 2.33 -131 -130 -136 -157 0.37", "7 (5 O) 2.12 2.34 239 238 253 260 0.49", "8 (5 O) 2.02 2.27 108 109 113 -112 0.85", "9 (6 O) 2.17 2.34 103 102 107 116 0.56", "10 (6 O) 2.05 2.48 -277 -275 -292 -291 0.58", "11 (6 O) 2.13 2.42 -176 -175 -186 -199 0.91", "12 (6 O) 2.13 2.47 231 227 246 255 0.37", "13 (6 O) 2.12 2.26 -174 -174 -183 -183 0.53", "14 (5 O) 2.09 2.22 198 198 212 235 0.72", "15 (6 O) 2.12 2.22 -166 -165 -175 -187 0.31", "16 (6 O) 2.10 2.33 237 236 249 244 0.48", "17 (6 O) 2.13 2.23 80 79 86 82 0.57", "18 (5 O) 2.06 2.53 -201 -201 -210 218 0.99", "19 (6 O) 2.06 2.46 -269 -268 -283 -278 0.02", "20 (5 O) 2.08 2.29 345 340 363 385 0.46", "21 (6 O) 2.13 2.32 -155 -155 -163 -164 0.37", "22 (6 O) 2.15 2.27 88 87 95 102 0.40", "23 (6 O) 2.12 2.43 132 132 139 137 0.29"], "mean_size_of_C_Q_MHz": {"all": {"r²SCAN": 191, "LAK": 190, "HSE06": 201, "semicore r²SCAN": 208}, "the 8 with 5 O": {"r²SCAN": 189, "LAK": 188, "HSE06": 200, "semicore r²SCAN": 211}, "the 16 with 6 O": {"r²SCAN": 192, "LAK": 190, "HSE06": 202, "semicore r²SCAN": 206}}}, "⁶⁷Zn": {"columns": "the atom (and its neighbours), its shortest and longest bonds in Å, C_Q in MHz in r²SCAN, LAK, HSE06 and semicore r²SCAN, and η in r²SCAN", "rows": ["24 (4 O) 1.94 2.02 24.1 24.5 24.5 25.1 0.42", "25 (4 O) 1.87 2.23 -31.9 -32.3 -33.3 -31.8 0.91", "26 (4 O) 1.94 2.01 -15.5 -15.8 -16.1 -15.6 0.49", "27 (5 O) 1.99 2.43 18.8 19.4 19.1 19.9 0.31", "28 (3 O) 1.89 1.93 51.6 52.8 52.1 53.4 0.17", "29 (3 O) 1.85 1.91 55.2 56.2 55.6 56.6 0.33", "30 (4 O) 1.95 2.02 -11.9 -12.1 -12.3 -13.2 0.28", "31 (4 O) 1.89 2.03 16.9 17.2 -17.2 16.6 0.99", "32 (4 O) 1.95 2.06 17.8 18.2 18.1 18.7 0.68", "33 (4 O) 2.03 2.06 30.9 31.6 31.1 33.4 0.21", "34 (4 O) 1.90 2.25 39.0 39.8 39.6 39.5 0.32", "35 (5 O) 2.04 2.25 13.2 13.5 13.3 14.7 0.83", "36 (4 O) 1.95 1.99 21.6 22.1 22.0 22.1 0.06", "37 (4 O) 1.94 2.01 -15.0 -15.3 -15.9 -16.6 0.41", "38 (5 O) 1.99 2.21 11.7 12.0 11.9 11.4 0.14", "39 (5 O) 1.95 2.46 15.9 16.2 16.3 17.1 0.58", "40 (4 O) 1.93 2.04 -17.2 -17.5 -18.1 -18.3 0.62", "41 (4 O) 1.95 1.99 -10.2 -10.4 -10.6 -9.7 0.61", "42 (5 O) 1.94 2.15 -8.7 -8.8 -9.0 -9.6 0.71", "43 (4 O) 1.98 2.04 -14.1 -14.4 -14.8 -15.1 0.43", "44 (4 O) 1.89 2.09 -28.6 -28.9 -30.2 -29.2 0.77", "45 (4 O) 1.91 2.00 20.9 21.3 21.2 21.6 0.54", "46 (4 O) 1.94 2.08 17.9 18.2 18.2 17.7 0.45", "47 (5 O) 1.93 2.24 -28.6 -29.1 -29.6 -28.5 0.74", "48 (4 O) 1.91 2.04 -21.3 -21.5 -22.4 -21.5 0.32", "49 (5 O) 2.01 2.26 15.7 16.1 15.9 16.5 0.39", "50 (4 O) 1.89 2.03 -17.5 -17.7 -18.1 -16.9 0.48", "51 (4 O) 1.92 2.02 -14.0 -14.3 -14.7 -14.4 0.28", "52 (5 O) 1.90 2.44 -14.4 -14.7 -15.0 -14.4 0.73", "53 (4 O) 1.98 1.99 11.7 12.0 11.9 12.7 0.90", "54 (4 O) 1.90 2.12 26.5 27.1 26.9 26.3 0.40", "55 (4 O) 1.95 2.14 23.8 24.4 24.0 25.1 0.38", "56 (4 O) 1.98 2.04 -9.4 -9.6 -9.7 -10.2 0.66", "57 (4 O) 1.92 2.04 15.3 15.6 15.6 15.3 0.33", "58 (4 O) 1.92 2.04 9.4 9.6 9.5 10.3 0.75", "59 (4 O) 1.90 2.08 38.7 39.4 39.0 39.7 0.13", "60 (4 O) 1.91 2.22 24.1 24.5 24.4 24.3 0.18", "61 (4 O) 1.92 2.10 -18.9 -19.2 -19.8 -20.4 0.90", "62 (4 O) 1.90 2.11 27.0 27.5 27.3 28.0 0.77", "63 (5 O) 1.98 2.39 34.9 35.7 35.1 36.5 0.39", "64 (4 O) 1.93 2.00 23.7 24.1 23.9 25.1 0.53", "65 (4 O) 1.96 2.07 42.9 43.9 43.1 44.4 0.41", "66 (4 O) 1.89 2.08 -25.9 -26.0 -27.4 -26.1 0.29", "67 (4 O) 1.94 2.00 -16.5 -16.9 -17.5 -18.1 0.90", "68 (4 O) 1.93 2.03 16.6 17.0 17.0 -17.3 0.94", "69 (4 O) 1.94 2.07 12.5 12.8 12.8 13.1 0.70", "70 (5 O) 2.00 2.22 10.5 10.7 10.5 11.2 0.22", "71 (4 O) 1.95 2.02 9.5 9.8 9.9 10.0 0.67"], "mean_size_of_C_Q_MHz": {"all": {"r²SCAN": 21.2, "LAK": 21.6, "HSE06": 21.7, "semicore r²SCAN": 21.9}, "the 36 with 4 O": {"r²SCAN": 20.5, "LAK": 20.9, "HSE06": 21.1, "semicore r²SCAN": 21.2}, "the 10 with 5 O": {"r²SCAN": 17.2, "LAK": 17.6, "HSE06": 17.6, "semicore r²SCAN": 18.0}}}, "¹⁷O": {"columns": "the atom (and its neighbours), its shortest and longest bonds in Å, C_Q in MHz in r²SCAN, LAK, HSE06 and semicore r²SCAN, and η in r²SCAN", "rows": ["72 (InZn3) 1.98 2.17 -2.98 -2.86 3.06 -2.96 0.97", "73 (InZn3) 1.91 2.12 2.97 2.81 3.13 2.96 0.19", "74 (In2Zn2) 1.92 2.21 -1.31 -1.33 -1.31 -1.30 0.54", "75 (InZn3) 1.91 2.08 -1.07 -0.93 -1.22 -1.07 0.46", "76 (In2Zn2) 2.00 2.22 -2.78 -2.61 -2.94 -2.78 0.69", "77 (In2Zn) 1.95 2.10 4.86 4.48 5.12 4.85 0.75", "78 (In2Zn2) 1.94 2.18 -2.16 -2.11 -2.19 -2.15 0.44", "79 (InZn3) 1.95 2.26 -2.71 -2.65 -2.84 -2.70 0.99", "80 (InZn3) 1.93 2.20 1.16 1.07 1.20 1.15 0.40", "81 (InZn3) 1.97 2.21 1.91 1.84 1.91 1.89 0.16", "82 (In2Zn) 1.97 2.12 4.65 4.28 4.91 4.65 0.42", "83 (In2Zn2) 2.01 2.19 -3.24 -3.08 -3.42 -3.22 0.90", "84 (In3Zn) 2.00 2.17 1.53 1.45 1.67 1.53 0.60", "85 (InZn3) 2.01 2.21 3.24 3.00 3.38 3.22 0.55", "86 (InZn3) 1.99 2.19 1.50 1.39 1.60 1.51 0.67", "87 (In2Zn2) 1.98 2.36 2.86 2.73 3.00 2.84 0.37", "88 (In2Zn2) 1.92 2.40 2.83 2.67 2.95 2.82 0.93", "89 (InZn3) 1.96 2.13 4.69 4.48 4.84 4.67 0.15", "90 (In2Zn2) 2.07 2.17 2.44 2.35 2.60 2.45 0.64", "91 (In3Zn) 2.01 2.19 -1.27 -1.22 -1.25 -1.26 0.93", "92 (In3Zn) 2.07 2.33 -1.48 -1.32 -1.65 -1.49 0.62", "93 (InZn3) 2.06 2.20 4.78 4.61 4.93 4.76 0.41", "94 (In3Zn) 2.06 2.20 -0.89 -0.85 -0.95 -0.91 0.34", "95 (InZn3) 1.91 2.15 1.45 1.43 -1.52 1.45 0.96", "96 (InZn3) 1.93 2.15 2.29 2.22 2.36 2.27 0.40", "97 (In2Zn) 2.02 2.20 3.34 3.04 3.59 3.34 0.69", "98 (In2Zn3) 1.96 2.46 -2.12 -2.06 -2.17 -2.11 0.64", "99 (InZn3) 1.92 2.13 -1.16 -1.18 -1.14 -1.15 0.23", "100 (In3Zn) 1.99 2.43 3.06 2.84 3.26 3.05 0.53", "101 (InZn3) 1.93 2.21 -1.36 -1.23 -1.47 -1.37 0.56", "102 (InZn3) 1.90 2.15 -1.68 -1.61 -1.69 -1.66 0.20", "103 (In3Zn2) 1.95 2.48 2.19 2.06 2.23 2.16 0.61", "104 (In2Zn2) 1.89 2.13 2.38 2.28 2.51 2.37 0.29", "105 (In2Zn2) 1.89 2.15 -1.73 -1.66 -1.83 -1.72 0.58", "106 (In2Zn2) 1.93 2.23 -2.82 -2.70 -2.93 -2.80 0.64", "107 (Zn4) 1.92 2.04 -1.14 -1.05 -1.16 -1.14 0.75", "108 (Zn4) 1.93 2.03 -2.68 -2.56 -2.78 -2.67 0.43", "109 (InZn3) 1.96 2.09 -1.62 -1.47 -1.78 -1.63 0.80", "110 (In2Zn2) 1.93 2.23 3.08 2.96 3.22 3.06 0.93", "111 (In3Zn2) 2.15 2.53 -1.62 -1.53 -1.76 -1.62 0.70", "112 (InZn3) 1.90 2.32 3.11 3.01 3.11 3.08 0.67", "113 (InZn3) 1.95 2.15 1.90 1.81 1.97 1.89 0.91", "114 (InZn4) 1.97 2.43 2.56 2.39 2.65 2.55 0.46", "115 (In2Zn2) 1.98 2.22 2.02 1.91 2.14 2.02 0.55", "116 (In2Zn2) 1.89 2.30 -2.08 -1.98 -2.14 -2.09 0.13", "117 (InZn3) 1.94 2.22 3.87 3.72 3.97 3.86 0.36", "118 (In2Zn) 2.00 2.12 3.24 2.95 3.46 3.24 0.91", "119 (In2Zn2) 1.90 2.27 1.46 1.37 1.54 1.46 0.45", "120 (InZn3) 1.92 2.19 1.95 1.84 2.06 1.96 0.64", "121 (In2Zn2) 2.00 2.22 2.63 2.47 2.77 2.63 0.70", "122 (Zn4) 1.92 2.14 2.29 -2.23 2.39 2.28 1.00", "123 (In2Zn2) 1.99 2.34 3.60 3.39 3.76 3.58 0.16", "124 (In2Zn2) 1.89 2.33 2.10 1.89 2.26 2.11 0.82", "125 (In2Zn2) 1.98 2.22 2.75 2.56 2.98 2.73 0.52", "126 (In2Zn2) 1.90 2.42 -2.23 -2.12 -2.38 -2.21 0.63", "127 (InZn3) 1.99 2.23 1.95 1.88 2.02 1.94 0.44", "128 (InZn3) 1.91 2.12 2.90 2.75 3.01 2.89 0.64", "129 (InZn3) 1.95 2.14 2.41 2.24 2.54 2.39 0.08", "130 (In3Zn) 1.94 2.47 2.83 2.64 2.97 2.82 0.19", "131 (InZn2) 1.92 2.15 4.47 4.20 4.64 4.47 0.43", "132 (In2Zn3) 2.08 2.29 -2.58 -2.51 -2.68 -2.57 0.69", "133 (In2Zn3) 1.97 2.53 -2.42 -2.29 -2.53 -2.41 0.40", "134 (Zn4) 1.95 2.01 2.69 2.59 2.76 2.66 0.72", "135 (In3Zn2) 2.06 2.44 1.23 1.18 1.36 1.24 0.23", "136 (InZn3) 1.89 2.12 -1.00 -0.89 -1.13 -1.00 0.74", "137 (InZn3) 1.95 2.17 -1.97 -1.90 -2.02 -1.96 0.64", "138 (In3Zn) 2.13 2.33 -2.94 -2.76 -3.10 -2.92 0.31", "139 (Zn4) 1.94 2.04 1.23 1.25 -1.23 1.21 0.90", "140 (In2Zn2) 1.95 2.28 -3.01 -2.86 -3.14 -2.98 0.91", "141 (Zn4) 1.90 2.00 -1.40 -1.37 -1.46 -1.39 0.95", "142 (In2Zn2) 1.98 2.24 -3.04 -2.95 -3.14 -3.01 0.68", "143 (In2Zn) 1.87 2.19 -3.22 -2.99 -3.39 -3.21 0.35", "144 (InZn3) 2.01 2.13 -1.60 -1.52 -1.57 -1.59 0.47", "145 (In2Zn2) 1.90 2.18 1.53 1.31 1.75 1.54 0.70", "146 (In2Zn2) 1.85 2.18 -2.16 -2.08 -2.16 -2.15 0.53", "147 (In2Zn2) 1.97 2.34 2.13 2.04 2.25 2.14 0.95", "148 (In4) 2.22 2.47 -1.91 -1.85 -1.96 -1.91 0.57", "149 (In2Zn) 1.93 2.12 5.19 4.80 5.44 5.17 0.95", "150 (Zn4) 1.95 2.12 4.57 4.26 4.78 4.56 0.12", "151 (In2Zn2) 1.96 2.34 -1.23 -1.16 -1.30 -1.22 0.44", "152 (In2Zn2) 2.00 2.20 -2.75 -2.52 -2.99 -2.76 0.79", "153 (InZn3) 1.90 2.24 3.59 3.45 3.68 3.57 0.87", "154 (In2Zn2) 1.90 2.32 -3.48 -3.24 -3.61 -3.47 0.52", "155 (InZn3) 1.99 2.17 -3.16 -3.02 -3.31 -3.13 0.90"], "mean_size_of_C_Q_MHz": {"all": {"r²SCAN": 2.47, "LAK": 2.34, "HSE06": 2.58, "semicore r²SCAN": 2.46}, "the 7 with 3 metals": {"r²SCAN": 4.14, "LAK": 3.82, "HSE06": 4.36, "semicore r²SCAN": 4.13}, "the 70 with 4 metals": {"r²SCAN": 2.34, "LAK": 2.22, "HSE06": 2.44, "semicore r²SCAN": 2.33}, "the 7 with 5 metals": {"r²SCAN": 2.1, "LAK": 2.01, "HSE06": 2.2, "semicore r²SCAN": 2.09}}}, "run_times": ["r²SCAN ground state, with core levels and field gradients, in VASP (156 atoms): 590 s on 16 vCPUs (AMD EPYC).", "LAK ground state, with core levels and field gradients, in VASP (156 atoms): 974 s on 16 vCPUs (AMD EPYC).", "HSE06 ground state, with core levels and field gradients, in VASP (156 atoms): 2,470 s on 16 vCPUs (AMD EPYC).", "semicore r²SCAN ground state, with core levels and field gradients, in VASP (156 atoms): 1,734 s on 16 vCPUs (Intel Xeon)."]}